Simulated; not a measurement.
{"formula": "Cr3Si4", "space_group": "I4/mmm", "property": "relaxed structure and formation energy", "method": {"name": "r²SCAN", "program": "dft", "known_error": "On alloys and other crystals with few anions or none in our tests, it missed measured formation enthalpies by 0.05 eV per atom and volumes by 1.5% on average. Its competing phases and elements may have used one too. Put on one zero, their energies agreed within 0.13 meV per atom in nine of ten, but about one magnetic run in fifty ended in another state."}, "notes": ["A learned potential took the relaxation's first steps, and DFT finished it. No distortion of lower symmetry was looked for, except any that an order of spins or orbitals brings, so the crystal may be unstable against one.", "The hull is built from a list of measured and predicted phases of these elements, in the same method. Most of those were relaxed by a learned potential and then loosely by DFT, which in a few left the potential's cell as it was.", "In our tests the cohesive energies of 22 transition metals missed by 0.4 eV per atom on average, and a compound carries its elements' errors in proportion.", "The states at the Fermi level are averaged over about 0.1 eV.", "A label such as Cr1 counts that element's sites, in the structure's order.", "Our list of phases has no other structure of this formula, so none was compared.", "r²SCAN puts the magnetic metals Cr, Fe and Co too low in energy beside many of their compounds, so one that has been made can seem unstable, most of all where that element is among its competing phases. In our tests, the formation energies of CoSb, Co₂P, Zr₂Co, HfCo₂, FeGe, FeSi and Cr₃Si lay about 0.1 to 0.2 eV per atom above measured ones, but those of Pt's alloys with Cr or Fe (CrPt₃, FePt, FePt₃ and Fe₃Pt) lay about as far below."], "values": {"formation_energy_eV_per_atom": -0.186, "energy_above_hull_meV_per_atom": 64, "cohesive_energy_eV_per_atom": 4.35, "band_gap_eV": 0.0, "states_at_fermi_level_per_eV_per_atom": 0.36, "unenhanced_sommerfeld_coefficient_mJ_per_K2_per_mol_of_atoms": 0.85, "density_g_per_cm3": 5.49, "volume_Å3_per_atom": 11.59, "magnetic_order": "none", "dimensions_of_bonding": 3, "is_polar": false, "nearest_neighbours_Å": {"Cr–Si": 2.43, "Si–Si": 2.44}, "neighbours": {"Cr1": "10 Si (8 at 2.46 and 2 at 2.57 Å) and 4 Cr at 3.02 Å", "Cr2": "6 Si (4 at 2.43, 1 at 2.50 and 1 at 2.59 Å) and 8 Cr (4 at 2.58 and 4 at 3.02 Å)", "Si1": "6 Cr (4 at 2.43, 1 at 2.57 and 1 at 2.59 Å) and 4 Si at 2.53 Å", "Si2": "5 Si (1 at 2.44 and 4 at 2.53 Å) and 5 Cr (4 at 2.46 and 1 at 2.50 Å)"}, "lowest_mixture_of_other_formulas": [{"formula": "CrSi2", "space_group": "I4/mmm", "share_of_atoms": 0.673, "formation_energy_eV_per_atom": -0.267, "structure_is_from": "the Materials Project"}, {"formula": "Cr5Si3", "space_group": "P6_3/mcm", "share_of_atoms": 0.327, "formation_energy_eV_per_atom": -0.216, "structure_is_by_analogy": true}], "energy_above_that_mixture_meV_per_atom": 64}, "structure": {"cell": {"a": 3.023, "c": 17.748}, "sites": [["Cr", "2a", 0, 0, 0], ["Cr", "4e", 0, 0, 0.2906], ["Si", "4e", 0, 0, 0.1448], ["Si", "4e", 0, 0, 0.4312]], "relaxed_in": "r²SCAN", "before_relaxation": {"source": "a calculated one from the Alexandria database", "space_group": "I4/mmm", "cell": {"a": 3.045, "c": 17.937}, "sites": [["Cr", "2a", 0, 0, 0], ["Cr", "4e", 0, 0, 0.2912], ["Si", "4e", 0, 0, 0.1451], ["Si", "4e", 0, 0, 0.431]]}}, "notes_on_the_results": {"notes": ["The formation energy is relative to antiferromagnetic bcc Cr and diamond Si.", "The CrSi₂ in the mixture lies 21 meV per atom below a measured form, which is in space group P6_422 (COD 1532201).", "The Cr₅Si₃ in the mixture lies 29 meV per atom below a measured form, which is in space group I4/mcm (COD 1527284).", "The relaxed crystal is itself among the listed phases, one from Alexandria.", "No lower state came from starting with parallel or opposed spins."]}, "run_times": {"relaxation_and_ground_state": ["The learned potential PET-OMat, first guess at the structure, which DFT may not use (7 atoms): 7 s on 4 vCPUs (Intel Xeon).", "r²SCAN single point, 17 runs (7 atoms): from 6 s (675 k-points, light settings) to 18 s (675 k-points, spin-polarised, light settings) on 4 vCPUs (AMD EPYC), summing to 3.2 min.", "r²SCAN single point, 13 runs (spin-polarised, light settings): from 7 s (14 atoms, 392 k-points) to 51 s (28 atoms, 288 k-points) on 16 vCPUs (AMD EPYC), summing to 3.6 min.", "r²SCAN relaxation (7 atoms, 576 k-points, 6 steps): 13 s on 4 vCPUs (AMD EPYC).", "r²SCAN relaxation, 2 runs (14 atoms, 196 k-points, spin-polarised, 8 steps): 13 to 15 s each on 16 vCPUs (AMD EPYC).", "r²SCAN single point with band energies (7 atoms, 675 k-points, bands at 255 k-points): 13 s on 4 vCPUs (AMD EPYC).", "Together these used 80 vCPU-minutes."]}}